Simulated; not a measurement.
{"formula": "C18H22CoN4O16", "space_group": "P-1", "property": "electric field gradients and quadrupole couplings", "method": {"name": "r²SCAN+rVV10", "program": "dft", "known_error": "In our tests on 74 crystals, none a known magnet or with a U, 83 quadrupole couplings lay typically 10% from the measured ones, but small ones can be far off, and in four salts with nearly degenerate d orbitals Fe's Mössbauer splittings were mostly 1.6 to 3 times too large."}, "notes": ["The gradients are for atoms at rest. Vzz is the tensor's principal value of largest size. A coupling is the size of eQVzz/h, for the isotope's tabulated quadrupole moment Q (Stone, IAEA, INDC(NDS)-0833, 2021). A site's number counts its element's sites in the structure's order.", "The gradients are those of the magnetic state, whose order, uneven filling of the orbitals or slight distortion can give a site a gradient or an asymmetry that the structure's symmetry forbids. Where it makes a site's atoms differ, the largest is given. An NQR line leaves out the hyperfine field of that order, which would split it.", "Our tests had no ²H, and no ¹⁴N in a molecule. Where water or a CH₃, NH₃ or NH₄ group turns, a measured coupling is an average, and can be far smaller.", "The remaining notes are on the crystal's structure and ground state.", "Without a U, the gap in r²SCAN+rVV10 of a compound with moments on an open d shell can be several times too narrow.", "r²SCAN+rVV10 can choose the wrong magnetic order, or give one to a crystal that really has none."], "caution": "Some of these results are doubtful; see the notes after them.", "structure": {"cell": {"a": 6.278, "b": 8.604, "c": 11.724, "alpha": 89.42, "beta": 98.95, "gamma": 107.29}, "sites": [["N", "2i", 0.1173, 0.4423, 0.703], ["N", "2i", 0.4408, 0.7755, 0.5304], ["H", "2i", 0.1327, 0.9767, 0.6923], ["H", "2i", 0.1222, 0.111, 0.2504], ["H", "2i", 0.0468, 0.3597, 0.0634], ["H", "2i", 0.0674, 0.7737, 0.7388], ["H", "2i", 0.2507, 0.8803, 0.9074], ["H", "2i", 0.2471, 0.3691, 0.5062], ["H", "2i", 0.3138, 0.4648, 0.0271], ["H", "2i", 0.2719, 0.8618, 0.3262], ["H", "2i", 0.291, 0.396, 0.1705], ["H", "2i", 0.3414, 0.3297, 0.8741], ["H", "2i", 0.3995, 0.2231, 0.0301], ["Co", "1a", 0, 0, 0], ["C", "2i", 0.055, 0.8948, 0.7561], ["C", "2i", 0.2252, 0.3676, 0.0788], ["C", "2i", 0.2825, 0.3554, 0.6922], ["C", "2i", 0.331, 0.3295, 0.5837], ["C", "2i", 0.3243, 0.8188, 0.1052], ["C", "2i", 0.3885, 0.3074, 0.7927], ["C", "2i", 0.3972, 0.8004, 0.3203], ["C", "2i", 0.4481, 0.7701, 0.2132], ["C", "2i", 0.4936, 0.2509, 0.581], ["O", "2i", 0.0094, 0.4729, 0.614], ["O", "2i", 0.0971, 0.4793, 0.8004], ["O", "2i", 0.1694, 0.9549, 0.8698], ["O", "2i", 0.1823, 0.8902, 0.119], ["O", "2i", 0.246, 0.2145, 0.0459], ["O", "2i", 0.3094, 0.8554, 0.532], ["O", "2i", 0.367, 0.7829, 0.0085], ["O", "2i", 0.4798, 0.285, 0.3845]], "relaxed_in": "r²SCAN+rVV10", "starting_structure": "a measured one from the Crystallography Open Database"}, "values": {"sites": {"N1": {"Vzz_1e21_V_per_m2": -2.22, "asymmetry": 0.01, "isotope": "14N", "quadrupole_coupling_size_MHz": 1.1, "highest_NQR_line_MHz": 0.826}, "N2": {"Vzz_1e21_V_per_m2": -2.23, "asymmetry": 0.03, "isotope": "14N", "quadrupole_coupling_size_MHz": 1.1, "highest_NQR_line_MHz": 0.833}, "H1": {"Vzz_1e21_V_per_m2": 2.76, "asymmetry": 0.09, "isotope": "2H", "quadrupole_coupling_size_MHz": 0.191, "highest_NQR_line_MHz": 0.147}, "H2": {"Vzz_1e21_V_per_m2": 2.72, "asymmetry": 0.08, "isotope": "2H", "quadrupole_coupling_size_MHz": 0.188, "highest_NQR_line_MHz": 0.145}, "H3": {"Vzz_1e21_V_per_m2": 2.73, "asymmetry": 0.09, "isotope": "2H", "quadrupole_coupling_size_MHz": 0.189, "highest_NQR_line_MHz": 0.146}, "H4": {"Vzz_1e21_V_per_m2": 2.72, "asymmetry": 0.1, "isotope": "2H", "quadrupole_coupling_size_MHz": 0.188, "highest_NQR_line_MHz": 0.146}, "H5": {"Vzz_1e21_V_per_m2": 2.87, "asymmetry": 0.17, "isotope": "2H", "quadrupole_coupling_size_MHz": 0.198, "highest_NQR_line_MHz": 0.157}, "H6": {"Vzz_1e21_V_per_m2": 2.79, "asymmetry": 0.02, "isotope": "2H", "quadrupole_coupling_size_MHz": 0.193, "highest_NQR_line_MHz": 0.145}, "H7": {"Vzz_1e21_V_per_m2": 2.7, "asymmetry": 0.1, "isotope": "2H", "quadrupole_coupling_size_MHz": 0.187, "highest_NQR_line_MHz": 0.145}, "H8": {"Vzz_1e21_V_per_m2": 2.85, "asymmetry": 0.0, "isotope": "2H", "quadrupole_coupling_size_MHz": 0.197, "highest_NQR_line_MHz": 0.148}, "H9": {"Vzz_1e21_V_per_m2": 2.72, "asymmetry": 0.08, "isotope": "2H", "quadrupole_coupling_size_MHz": 0.188, "highest_NQR_line_MHz": 0.145}, "H10": {"Vzz_1e21_V_per_m2": 2.89, "asymmetry": 0.03, "isotope": "2H", "quadrupole_coupling_size_MHz": 0.2, "highest_NQR_line_MHz": 0.151}, "H11": {"Vzz_1e21_V_per_m2": 2.9, "asymmetry": 0.18, "isotope": "2H", "quadrupole_coupling_size_MHz": 0.2, "highest_NQR_line_MHz": 0.159}, "Co": {"Vzz_1e21_V_per_m2": 10.1, "asymmetry": 0.96, "Vzz_axis": "at 40° to its shortest bond (to O)", "isotope": "59Co", "quadrupole_coupling_size_MHz": 102, "highest_NQR_line_MHz": 19.7}, "C1": {"Vzz_1e21_V_per_m2": 4.52, "asymmetry": 0.08}, "C2": {"Vzz_1e21_V_per_m2": 4.45, "asymmetry": 0.1}, "C3": {"Vzz_1e21_V_per_m2": -2.87, "asymmetry": 0.68}, "C4": {"Vzz_1e21_V_per_m2": 3.59, "asymmetry": 0.29}, "C5": {"Vzz_1e21_V_per_m2": 3.48, "asymmetry": 0.26}, "C6": {"Vzz_1e21_V_per_m2": 4.11, "asymmetry": 0.24}, "C7": {"Vzz_1e21_V_per_m2": 3.95, "asymmetry": 0.24}, "C8": {"Vzz_1e21_V_per_m2": 2.57, "asymmetry": 0.21}, "C9": {"Vzz_1e21_V_per_m2": -2.84, "asymmetry": 0.7}, "O1": {"Vzz_1e21_V_per_m2": -22.5, "asymmetry": 0.61, "isotope": "17O", "quadrupole_coupling_size_MHz": 13.9, "highest_NQR_line_MHz": 3.93}, "O2": {"Vzz_1e21_V_per_m2": -22.5, "asymmetry": 0.62, "isotope": "17O", "quadrupole_coupling_size_MHz": 13.9, "highest_NQR_line_MHz": 3.93}, "O3": {"Vzz_1e21_V_per_m2": 14.9, "asymmetry": 0.98, "isotope": "17O", "quadrupole_coupling_size_MHz": 9.25, "highest_NQR_line_MHz": 2.45}, "O4": {"Vzz_1e21_V_per_m2": -12.2, "asymmetry": 0.61, "isotope": "17O", "quadrupole_coupling_size_MHz": 7.55, "highest_NQR_line_MHz": 2.13}, "O5": {"Vzz_1e21_V_per_m2": -16.6, "asymmetry": 0.83, "isotope": "17O", "quadrupole_coupling_size_MHz": 10.3, "highest_NQR_line_MHz": 2.8}, "O6": {"Vzz_1e21_V_per_m2": -22.5, "asymmetry": 0.62, "isotope": "17O", "quadrupole_coupling_size_MHz": 13.9, "highest_NQR_line_MHz": 3.92}, "O7": {"Vzz_1e21_V_per_m2": -11.6, "asymmetry": 0.8, "isotope": "17O", "quadrupole_coupling_size_MHz": 7.16, "highest_NQR_line_MHz": 1.96}, "O8": {"Vzz_1e21_V_per_m2": -22.4, "asymmetry": 0.64, "isotope": "17O", "quadrupole_coupling_size_MHz": 13.8, "highest_NQR_line_MHz": 3.89}}}, "ground_state": {"method": "r²SCAN+rVV10", "program": "dft", "energy_above_hull_meV_per_atom": 428, "magnetic_order": "ferromagnetic", "kind_of_order_is_decided_in_this_method": false}, "notes_on_the_results": {"notes": ["By Löwdin's projections, Co's d orbitals hold 7.26 electrons, and dxy + dx²−y² − (dxz + dyz)/2 − dz² is +0.39, with z along the axis of Vzz. These counts move charge from anions to cations, so they compare only between sites with like neighbours, and to about 0.03 electron. A positive imbalance makes Vzz more positive, but uneven p orbitals, which aren't counted, often outweigh it.", "Where the asymmetry is near 1, Vzz's sign and axis say little.", "The remaining notes are on the crystal's structure and ground state.", "Its volume ends 9% smaller than in the measured structure from which it began. The calculation leaves out thermal and zero-point expansion.", "The magnetic order is undecided, since the lowest states are too close to rank with confidence."]}, "run_times": {"this_property": ["r²SCAN+rVV10 single point with electric field gradients (61 atoms, 72 k-points, spin-polarised): 3.3 min on 16 vCPUs (Intel Xeon).", "r²SCAN+rVV10 single point (61 atoms, 72 k-points, spin-polarised): 4.6 min on 16 vCPUs (Intel Xeon).", "Together these used 2.1 vCPU-hours."]}}